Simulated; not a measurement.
{"formula": "SrAg2S2", "space_group": "P-3m1", "property": "surface energy and band edges", "of": {"face": "(0 0 0 1)", "termination": "Ag, with S at 0.98 Å beneath it as cut"}, "method": {"name": "r²SCAN on a slab, with HSE06 for the band edges that are marked so", "program": "dft", "known_error": "In our tests on ten faces, ionisation energies were on average 0.4 eV off in HSE06 and 0.8 in r²SCAN, and up to 1.1 and 1.7 too low (MgO), and seven faces' affinities 0.3 and 0.4 eV off on average, and up to 0.9 and 1.2; the surface energy is untested."}, "notes": ["The band edges are the crystal's own, and leave out the face's states in the gap.", "The cut breaks 12.6 Ag–S (2.68 Å) bonds per nm², besides 18.9 Ag–Ag (3.00 Å) contacts, for the two new faces together.", "The slab is bare and stoichiometric. A learned potential (PET-OMat) chose its cut and starting positions, from which r²SCAN relaxed it, with its middle held. A reconstruction may have been missed.", "The remaining notes are on the crystal's structure and ground state.", "r²SCAN puts Cu's and Ag's filled d levels too high, so such a compound's gap is typically 0.6 to 1.1 eV too narrow, and can close."], "values": {"surface_energy_J_per_m2": 0.42, "ionisation_energy_eV": 5.04, "electron_affinity_eV": 3.78, "ionisation_energy_hse06_eV": 5.39, "electron_affinity_hse06_eV": 3.54, "gap_at_face_eV": 0.93, "filled_surface_states_above_valence_top_eV": 0.33, "tensile_surface_stress_averaged_over_directions_N_per_m": 0.1, "outer_atoms_move_out_from_slab_middle_A": {"Ag": -0.35}}, "structure": {"cell": {"a": 4.282, "c": 7.02}, "sites": [["Ag", "2d", "1/3", "2/3", 0.379], ["Sr", "1a", 0, 0, 0], ["S", "2d", "1/3", "2/3", 0.7603]], "relaxed_in": "r²SCAN", "starting_structure": "a calculated one from the Alexandria database", "slab": {"atoms": 15, "thickness_A": 21.1, "surface_cell": {"a": 4.28, "b": 4.28, "gamma": 120.0}}}, "ground_state": {"method": "r²SCAN", "program": "dft", "energy_above_hull_meV_per_atom": 2, "magnetic_order": "none"}, "run_times": {"this_property": ["The learned potential PET-OMat, first guess at the structure, which DFT may not use (5 atoms): 11 s on 4 vCPUs (AMD EPYC).", "The learned potential PET-OMat, screening and relaxations of candidate slabs, 3 runs (at most 128 atoms): from 15 s (1 face) to 3.1 min (12 faces) on 16 vCPUs (AMD EPYC), summing to 3.8 min.", "r²SCAN relaxation in a fixed cell, 4 runs (8 k-points, cell with vacuum, 4 steps): from 14 s (25 atoms) to 30 s (40 atoms) on 16 vCPUs (AMD EPYC), summing to 85 s.", "r²SCAN relaxation in a fixed cell, 2 runs (16 k-points, cell with vacuum): 9 s (10 atoms, 3 steps) and 10 s (15 atoms, 2 steps) on 4 vCPUs (AMD EPYC).", "r²SCAN single point, 10 runs: from 5 s (5 atoms, 100 k-points) to 35 s (30 atoms, 10 k-points, cell with vacuum) on 4 vCPUs (AMD EPYC), summing to 2.5 min.", "r²SCAN single point, 2 runs (cell with vacuum): 16 s (40 atoms, 10 k-points) and 22 s (35 atoms, 15 k-points) on 16 vCPUs (AMD EPYC).", "r²SCAN single point with band energies, 2 runs (cell with vacuum): 46 s (40 atoms, 10 k-points, bands at 21 k-points) and 54 s (35 atoms, 15 k-points, bands at 35 k-points) on 16 vCPUs (AMD EPYC).", "r²SCAN single point with band energies, 3 runs: from 4 s (5 atoms, 75 k-points, bands at 1 k-point) to 17 s (15 atoms, 25 k-points, bands at 16 k-points, cell with vacuum) on 4 vCPUs (AMD EPYC), summing to 26 s.", "HSE06 single point with band energies (5 atoms, 196 k-points, bands at 1 k-point): 12 s on 16 vCPUs (AMD EPYC).", "HSE06 single point, 3 runs (cell with vacuum): from 9 s (10 atoms, 9 k-points) to 72 s (30 atoms, 6 k-points) on 16 vCPUs (AMD EPYC), summing to 2.2 min.", "Together these used 2.9 vCPU-hours.", "These runs were for 3 cuts of its faces together."]}}